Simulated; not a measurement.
{"formula": "Y4Rh", "space_group": "I4_1/amd", "property": "orbital make-up of the electronic states", "method": {"name": "r²SCAN, with Löwdin's projections of the states", "program": "our DFT code", "known_error": "In our tests on 61 crystals, our DFT code and VASP agreed within 0.05 eV on a centre and 1 point on a share nine times in ten, but another choice of orbitals often changes a share by 10 to 60% of itself, and typically moves a centre by 0.1 eV, or by 0.3 for an early metal's d and 0.7 for a metal's p."}, "notes": ["Our DFT code projects the states on free atoms' orbitals, made orthogonal by Löwdin's method, and our own script averages over energy, so counts and shares are approximate.", "A shell's centre is the mean energy of the middle 80% of its filled states, over all its element's atoms, and its marks are the means around their 10% and 90% points. Its count includes its share of the bonds, so a formally empty shell has one too.", "Energies are from the Fermi level, and states are counted down to −12 eV, or −17 for Y 4d. A shell may have gaps between its marks, so its centre is a mean and needn't be a level. Weight in a distant band can pull a mark far out, and the centre too.", "Densities of states are of both spins, and are converged to about 5%, except beside narrow peaks and in dips. Those at the Fermi level are averaged over about 0.1 eV, so beside a steep edge they take in its tail.", "The rest of the states lies in shells that aren't named, such as most elements' outer s, or in no orbital, as between the atoms. Most metals' empty p shells aren't projected on, so their neighbours' counts and shares take in part of that weight.", "The d shell of Y is wide enough to take in part of the neighbours' states, so its weight in the filled states and at the Fermi level can be too high."], "caution": "The crystal's structure or ground state is in some doubt; see the notes after the results.", "values": {"filled_shells": {"Y 4d": {"electrons_per_atom": 2.0, "centre_eV": -1.41, "lower_mark_eV": -3.2, "upper_mark_eV": -0.2}, "Rh 4d": {"electrons_per_atom": 8.4, "centre_eV": -3.06, "lower_mark_eV": -3.4, "upper_mark_eV": -2.4}}, "states_at_the_fermi_level_per_eV_per_atom": 0.92, "mean_states_per_eV_per_atom_in_ranges_from_the_fermi_level": {"−1.5 to 0 eV": 0.85, "−0.3 to 0 eV": 0.94, "0 to 0.3 eV": 0.88, "0 to 1.5 eV": 1.17}, "shares_at_the_fermi_level_percent": {"Y 4d": 83, "Rh 4d": 2, "the rest": 15}, "states_at_the_fermi_level_per_eV_per_atom_of_its_element": {"Y 4d": 0.95, "Rh 4d": 0.11}}, "structure": {"origin_choice": 2, "cell": {"a": 8.553, "c": 8.191}, "sites": [["Y", "16h", 0, 0.0497, 0.2092], ["Rh", "4a", 0, 0.75, 0.125]], "relaxed_in": "r²SCAN", "starting_structure": "a calculated one from the Alexandria database"}, "ground_state": {"method": "r²SCAN", "program": "our DFT code", "energy_above_hull_meV_per_atom": 39, "magnetic_order": "ferromagnetic", "kind_of_order_is_decided_in_this_method": false}, "notes_on_the_results": {"notes": ["Within 1.5 eV of the Fermi level the density of states, per eV and atom and averaged over about 0.1 eV, is highest (1.55) at +1.05 eV. Within 1.5 eV of the Fermi level it is lowest (0.66) at −0.75 eV.", "The remaining notes are on the crystal's structure and ground state.", "The crystal's relaxation began in space group I-42d with 10 atoms in the primitive cell, and ended within 0.03 Å of the higher symmetry of space group I4_1/amd.", "Another structure of this formula, one built by analogy with a form of Nd₄Rh, in space group Pm, lies 13 meV per atom below the crystal.", "The magnetic order is undecided, since a rougher run with opposed spins, which are slight within the atomic spheres, ended near or below parallel spins and wasn't followed up. DFT often gives a metal weak moments that the real one lacks, so this one's may not be real."]}, "run_times": {"this_property": ["Our DFT code, r²SCAN single point with density of states (10 atoms, 6×6×6 k-mesh, 11×11×11 k-mesh for the density of states, spin-polarised): 78 s on 16 vCPUs (AMD EPYC)."]}}